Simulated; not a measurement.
{"material": "amorphous SiO₂/largely crystalline HfO₂ with an oxide layer of 75% Ge and 25% Dy", "family": "dipole layers between amorphous silica and largely crystalline hafnia", "design": {"dopant": "Dy", "codopant": "Ge", "share": 75}, "added_cations_1e14_per_cm2": {"Dy": 1.81, "Ge": 5.44}, "method": "Learned potentials made this structure. NEP89 quenched the two films, and PET-MAD relaxed them, and then, with every mass set to 25 u, melted the middle of the stack at 5000 K, held it at 3200 K for 4.5 ps, cooled it to 1400 K in 9 ps and then to 100 K, and relaxed it. r²SCAN in our DFT code at 500 eV (PAW, Γ point, dipole correction) then relaxed it for up to 12 steps, towards 0.12 eV/Å. Atoms tagged 0 stayed where the potentials put them, and those tagged 2 moved as one body. The undoped stacks' and crystalline oxides' values were calculated beforehand in our DFT code, with the same PAW files. A threshold shift is the vacuum step of a blank, which is the same stack with a layer of HfO₂, less this stack's. The learned potential is poor for open 4f shells, so it melted Y in place of Dy, and only the DFT relaxation tells the two apart. There Dy is trivalent, with its 4f electrons held in the core, so their levels are left out of the gap.", "check_against_measurements": "This method missed its check: for six elements, differences between mean shifts were 0.32 V off, where 0.25 was allowed and predicting no change gives 0.44. That supports a large change's direction, and not its size. The other quantities are unchecked. Measured with Dy alone, in other stacks: about −0.25 V from a 1 nm cap, of which an unknown share reached the interface (Van Elshocht et al., Journal of Vacuum Science and Technology B 27, 209, 2009). No measured shift was compared for Ge.", "limits": "There is no silicon channel, gate metal or fixed charge, and the layer was put at the interface by hand. The potentials have no explicit long-range electrostatics. PET-MAD's energies favour large dipoles more than r²SCAN's do, so it probably exaggerates differences between layers. The slab's free faces can set its gap. The melt's height is fixed by an assumed volume for each oxide, which the added thickness mostly repeats.", "note": "This is one small glass. Its step scatters from glass to glass by 0.6 to 1.2 V, depending on the layer, so only the mean of many is a prediction. A state's shares are as our DFT code divides it among the atoms, and another division would give other shares.", "caution": "Some of these results are doubtful; see the notes after them.", "zero_of_the_shifts": "The blank only adds HfO₂ to HfO₂, which should shift nothing, yet its vacuum step lies 0.26 ± 0.05 V from that of the stack with no layer, for an unknown cause. So the zero of these shifts is unsure by about that much, and those from the blank were mostly more negative than the measured ones. This layer's mean shift is negative from the blank and positive from the stack with no layer, so the calculation doesn't show which way it moves a threshold.", "threshold_shift_of_all_cells_V": {"mean": -0.14, "standard_error": 0.072, "cells": 127, "mean_from_the_stack_with_no_layer": 0.128}, "r2SCAN": {"vacuum_step_hafnia_less_silica_eV": -2.1, "slab_gap_eV": 3.915, "highest_filled_state_shares": {"Si": 0.01, "O": 0.94, "Hf": 0.02, "Ge": 0.02, "Dy": 0.02}, "lowest_empty_state_shares": {"Si": 0.01, "O": 0.45, "Hf": 0.43, "Ge": 0.1, "Dy": 0.01}, "threshold_shift_V": -0.302, "largest_force_left_eV_per_angstrom": 0.095, "dopants": {"Dy": {"effective_coordination_number": 4.46, "oxygen_bond_angstrom": 2.24, "share_of_its_oxygens_on_Si": 0.73, "share_of_its_oxygens_on_Hf": 0.18}, "Ge": {"effective_coordination_number": 3.92, "oxygen_bond_angstrom": 1.75, "share_of_its_oxygens_on_Si": 0.26, "share_of_its_oxygens_on_Hf": 0.57}}, "Si_O_Si_bridges": 41, "oxygens_on_one_Si": 15, "O_O_bonds": 0}, "structure_from_the_learned_potentials": {"cell_angstrom": [10.5, 10.5, 29.0], "elements": "Si O O O O O Si Si Si O O Si O O O O Si O Si O O Si Si O O O Si O O Si O O Si Si O Si O Si O O Si Si Si O O O O O Si O O O O O O O O O Si O O O Si O Si O Si O O O Si O Hf Hf Hf O O O O O O O O O O O O Hf Hf Hf O O Hf Hf Hf O Hf Hf O Hf Hf O O O O O Hf O O O Hf Hf O Hf O O O Hf O Hf O O O O O O O O Hf O O O O O O Hf Hf Hf O Hf O O O O O O O O O O Ge Ge O Ge O Ge Ge O O O O Dy Dy O Ge O O", "tags": "11100010111010010101100000010100011110001100100101010010101101101001010122221122211221111112112221212121112211112111221221111222221221212221112211111111111111111111111", "positions_angstrom": [[8.977, 6.008, 11.174], [9.063, 5.266, 9.742], [4.355, 9.844, 9.812], [1.648, 9.165, 5.51], [3.771, 7.743, 5.132], [7.476, 1.032, 5.773], [9.252, 2.37, 17.153], [8.667, 5.42, 8.186], [6.939, 4.333, 12.334], [2.205, 8.632, 16.612], [6.746, 3.631, 10.856], [5.131, 8.196, 5.919], [0.9, 7.039, 14.224], [7.151, 5.95, 8.066], [3.136, 3.356, 7.076], [0.902, 7.03, 18.318], [9.757, 3.975, 6.164], [8.564, 4.817, 12.292], [4.71, 3.02, 7.048], [6.01, 0.64, 13.762], [2.091, 4.113, 9.38], [0.182, 9.459, 6.126], [2.316, 7.725, 5.829], [6.136, 0.165, 7.795], [9.752, 8.157, 5.789], [8.655, 4.036, 7.353], [6.038, 0.501, 6.236], [2.704, 7.676, 12.169], [9.465, 2.635, 5.359], [2.668, 3.445, 10.77], [4.958, 1.707, 6.11], [1.26, 6.576, 5.409], [10.224, 6.617, 5.974], [3.592, 8.738, 10.859], [8.635, 3.413, 15.949], [5.561, 2.754, 10.147], [2.359, 9.836, 11.214], [5.891, 5.716, 7.078], [1.317, 1.88, 8.377], [0.708, 3.971, 6.881], [5.816, 10.373, 9.385], [8.166, 4.947, 16.489], [0.189, 0.71, 8.536], [9.818, 6.382, 7.545], [0.579, 1.058, 12.504], [0.458, 9.828, 7.702], [9.933, 0.17, 5.41], [6.053, 1.218, 10.296], [9.016, 1.282, 6.127], [2.273, 1.89, 10.786], [6.062, 6.858, 5.904], [0.155, 0.382, 10.098], [9.345, 1.273, 7.747], [4.539, 5.926, 7.969], [3.4, 7.524, 9.776], [2.402, 7.455, 7.439], [7.706, 7.037, 11.075], [9.585, 5.311, 5.236], [1.399, 0.619, 11.133], [4.279, 3.381, 10.906], [4.741, 8.423, 7.49], [5.107, 8.224, 11.649], [10.473, 10.329, 13.406], [5.104, 2.772, 8.592], [6.753, 8.35, 11.3], [5.697, 9.625, 5.413], [1.774, 3.389, 7.946], [2.112, 4.189, 12.073], [5.662, 4.224, 6.478], [5.931, 5.471, 12.726], [3.788, 7.325, 8.246], [6.885, 9.27, 9.975], [4.356, 4.511, 23.428], [7.856, 9.763, 23.446], [6.106, 1.846, 22.331], [7.856, 0.731, 22.054], [2.76, 7.339, 20.146], [7.975, 2.17, 18.165], [6.108, 8.469, 23.815], [4.357, 3.258, 21.843], [7.86, 8.513, 21.861], [4.672, 8.18, 15.151], [10.448, 9.014, 12.486], [6.104, 5.658, 23.861], [6.103, 0.412, 23.867], [0.857, 3.495, 14.341], [6.066, 9.902, 19.911], [4.47, 3.497, 19.725], [4.451, 8.661, 19.678], [6.143, 5.862, 18.197], [6.115, 7.292, 20.057], [4.356, 0.73, 22.046], [0.605, 6.817, 16.157], [0.596, 3.475, 19.792], [4.356, 9.765, 23.443], [0.856, 0.732, 22.047], [0.856, 4.512, 23.433], [8.058, 3.539, 19.8], [4.358, 8.51, 21.86], [5.566, 2.304, 14.679], [7.854, 4.511, 23.432], [4.336, 7.311, 17.959], [2.606, 0.415, 23.864], [4.726, 9.768, 17.744], [9.864, 8.587, 16.446], [2.34, 2.018, 20.16], [2.608, 7.101, 22.34], [9.602, 3.219, 23.806], [7.89, 9.99, 18.133], [10.441, 3.109, 17.922], [6.257, 0.919, 18.339], [2.691, 5.955, 18.373], [9.609, 8.471, 23.817], [7.688, 8.597, 19.731], [9.595, 2.122, 20.294], [7.462, 7.564, 17.854], [7.857, 5.986, 22.048], [9.605, 1.849, 22.335], [5.962, 1.684, 16.463], [9.608, 7.102, 22.341], [2.608, 5.66, 23.861], [2.793, 9.854, 19.683], [2.147, 1.024, 17.299], [9.509, 7.827, 20.185], [4.448, 4.75, 18.098], [2.607, 3.219, 23.799], [0.851, 3.259, 21.849], [9.607, 0.414, 23.868], [2.606, 1.848, 22.329], [7.856, 3.259, 21.846], [6.627, 5.355, 16.199], [9.606, 5.659, 23.861], [0.858, 5.984, 22.047], [0.865, 10.187, 14.688], [0.856, 8.51, 21.859], [0.742, 10.267, 16.689], [0.856, 9.766, 23.442], [6.107, 7.102, 22.34], [6.105, 3.217, 23.8], [0.887, 8.462, 19.697], [6.254, 2.13, 20.105], [6.198, 4.627, 19.852], [4.357, 5.984, 22.042], [2.606, 8.472, 23.813], [9.344, 5.893, 15.98], [0.309, 9.95, 18.642], [3.243, 5.345, 14.299], [7.397, 8.942, 12.659], [7.297, 9.273, 15.427], [7.076, 3.21, 13.553], [8.196, 8.819, 16.823], [0.967, 7.559, 12.587], [9.657, 4.712, 20.172], [3.968, 8.612, 16.618], [8.013, 4.862, 18.12], [7.37, 10.109, 13.909], [2.806, 0.916, 18.869], [1.932, 5.467, 16.664], [10.442, 6.561, 11.548], [9.706, 1.098, 16.312], [2.485, 4.475, 19.686], [9.483, 2.889, 13.848], [4.42, 6.814, 13.484], [3.72, 2.674, 14.161], [2.473, 3.908, 13.823], [4.347, 1.78, 18.629], [8.939, 0.491, 13.682]]}, "structure_after_r2SCAN": {"cell_angstrom": [10.5, 10.5, 29.0], "elements": "Si O O O O O Si Si Si O O Si O O O O Si O Si O O Si Si O O O Si O O Si O O Si Si O Si O Si O O Si Si Si O O O O O Si O O O O O O O O O Si O O O Si O Si O Si O O O Si O Hf Hf Hf O O O O O O O O O O O O Hf Hf Hf O O Hf Hf Hf O Hf Hf O Hf Hf O O O O O Hf O O O Hf Hf O Hf O O O Hf O Hf O O O O O O O O Hf O O O O O O Hf Hf Hf O Hf O O O O O O O O O O Ge Ge O Ge O Ge Ge O O O O Dy Dy O Ge O O", "tags": "11100010111010010101100000010100011110001100100101010010101101101001010122221122211221111112112221212121112211112111221221111222221221212221112211111111111111111111111", "positions_angstrom": [[8.925, 6.004, 11.168], [9.065, 5.25, 9.744], [4.334, 9.861, 9.808], [1.648, 9.165, 5.51], [3.771, 7.743, 5.132], [7.476, 1.032, 5.773], [8.959, 2.812, 17.065], [8.667, 5.42, 8.186], [6.842, 4.399, 12.306], [1.936, 9.058, 16.654], [6.691, 3.693, 10.829], [5.131, 8.196, 5.919], [0.83, 7.224, 14.236], [7.151, 5.95, 8.066], [3.136, 3.356, 7.076], [0.633, 7.408, 18.301], [9.757, 3.975, 6.164], [8.463, 4.858, 12.302], [4.71, 3.02, 7.048], [5.864, 0.646, 13.556], [2.076, 4.113, 9.375], [0.182, 9.459, 6.126], [2.316, 7.725, 5.829], [6.136, 0.165, 7.795], [9.752, 8.157, 5.789], [8.655, 4.036, 7.353], [6.038, 0.501, 6.236], [2.647, 7.654, 12.172], [9.465, 2.635, 5.359], [2.632, 3.433, 10.761], [4.958, 1.707, 6.11], [1.26, 6.576, 5.409], [10.224, 6.617, 5.974], [3.583, 8.745, 10.852], [8.354, 3.87, 15.892], [5.53, 2.77, 10.145], [2.349, 9.826, 11.231], [5.891, 5.716, 7.078], [1.317, 1.88, 8.377], [0.708, 3.971, 6.881], [5.798, 10.392, 9.386], [7.89, 5.402, 16.42], [0.189, 0.71, 8.536], [9.818, 6.382, 7.545], [0.545, 1.09, 12.445], [0.458, 9.828, 7.702], [9.933, 0.17, 5.41], [6.035, 1.238, 10.303], [9.016, 1.282, 6.127], [2.296, 1.864, 10.757], [6.062, 6.858, 5.904], [0.159, 0.356, 10.085], [9.345, 1.273, 7.747], [4.539, 5.926, 7.969], [3.405, 7.528, 9.776], [2.402, 7.455, 7.439], [7.642, 7.013, 11.009], [9.585, 5.311, 5.236], [1.398, 0.617, 11.117], [4.246, 3.385, 10.919], [4.741, 8.423, 7.49], [5.061, 8.229, 11.662], [10.355, 10.403, 13.315], [5.104, 2.772, 8.592], [6.7, 8.316, 11.281], [5.697, 9.625, 5.413], [1.774, 3.389, 7.946], [2.004, 4.183, 12.024], [5.662, 4.224, 6.478], [5.837, 5.539, 12.712], [3.788, 7.325, 8.246], [6.85, 9.282, 9.993], [4.082, 4.929, 23.367], [7.582, 10.182, 23.385], [5.832, 2.265, 22.27], [7.582, 1.15, 21.992], [2.498, 7.763, 20.101], [7.7, 2.543, 18.072], [5.834, 8.887, 23.754], [4.083, 3.676, 21.782], [7.586, 8.931, 21.799], [4.323, 8.401, 15.105], [10.393, 9.062, 12.445], [5.83, 6.076, 23.799], [5.829, 0.83, 23.806], [0.698, 3.54, 14.305], [5.803, 10.314, 19.836], [4.214, 3.881, 19.661], [4.181, 9.074, 19.62], [5.873, 6.266, 18.167], [5.851, 7.712, 20.013], [4.082, 1.149, 21.985], [0.381, 7.214, 16.137], [0.319, 3.876, 19.728], [4.082, 10.183, 23.382], [0.582, 1.15, 21.985], [0.582, 4.93, 23.372], [7.774, 3.924, 19.729], [4.085, 8.929, 21.798], [5.344, 2.294, 14.463], [7.581, 4.929, 23.37], [4.074, 7.702, 17.927], [2.332, 0.833, 23.803], [4.47, 10.145, 17.662], [9.628, 8.992, 16.414], [2.101, 2.418, 20.094], [2.334, 7.519, 22.279], [9.329, 3.637, 23.745], [7.63, 10.37, 18.025], [10.154, 3.508, 17.856], [5.99, 1.276, 18.23], [2.439, 6.353, 18.354], [9.335, 8.889, 23.755], [7.427, 9.019, 19.678], [9.32, 2.519, 20.226], [7.224, 7.935, 17.858], [7.583, 6.404, 21.987], [9.332, 2.268, 22.274], [5.772, 1.859, 16.287], [9.334, 7.52, 22.28], [2.334, 6.078, 23.8], [2.533, 10.275, 19.584], [1.835, 1.486, 17.235], [9.245, 8.246, 20.136], [4.188, 5.141, 18.064], [2.334, 3.638, 23.737], [0.578, 3.677, 21.788], [9.333, 0.832, 23.806], [2.332, 2.266, 22.268], [7.582, 3.677, 21.785], [6.373, 5.885, 16.143], [9.332, 6.078, 23.8], [0.584, 6.402, 21.986], [0.642, 10.377, 14.673], [0.583, 8.928, 21.798], [0.471, 10.691, 16.632], [0.582, 10.184, 23.381], [5.833, 7.52, 22.278], [5.831, 3.635, 23.739], [0.613, 8.873, 19.628], [5.976, 2.534, 20.03], [5.929, 5.037, 19.824], [4.084, 6.402, 21.981], [2.332, 8.89, 23.752], [9.097, 6.343, 15.99], [0.013, 10.355, 18.57], [3.173, 5.287, 14.288], [7.362, 8.848, 12.666], [7.048, 9.452, 15.354], [6.908, 3.245, 13.503], [7.949, 9.135, 16.775], [0.912, 7.61, 12.563], [9.377, 5.102, 20.086], [3.699, 8.969, 16.56], [7.706, 5.221, 18.046], [7.238, 10.147, 13.769], [2.55, 1.338, 18.776], [1.711, 5.875, 16.64], [10.368, 6.57, 11.597], [9.457, 1.613, 16.099], [2.206, 4.87, 19.647], [9.289, 2.898, 14.001], [4.313, 6.846, 13.556], [3.478, 2.588, 14.026], [2.309, 3.909, 13.765], [4.096, 2.178, 18.517], [8.799, 0.535, 13.549]]}, "notes_on_the_results": {"known_limit": "Where our DFT code holds a lanthanide's 4f shell in the core, it uses pslibrary's PAW files with an added f projector. That projector was set by agreement with VASP, so a repeat in VASP isn't wholly independent. "}, "run_times": ["melt and quench of 2 cells with the learned potential PET-MAD, 64 runs (167 atoms): 2,056 to 4,812 s each on 4 vCPUs (AMD EPYC, Intel Xeon).", "r²SCAN relaxation in our DFT code, 127 runs (167 atoms): 103 to 2,742 s each on 16 vCPUs (AMD EPYC, Intel Xeon).", "HSE06 single point in our DFT code, 4 runs (167 atoms): 572 to 2,752 s each on 16 vCPUs (AMD EPYC, Intel Xeon)."]}